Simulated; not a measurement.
{"formula": "AgCrP2O7", "space_group": "P2_1/c", "property": "band gap", "method": {"name": "HSE06, without phonons or spin–orbit coupling", "program": "dft", "known_error": "In our tests on 44 magnetic insulators of 3d metals, HSE06 missed the measured gap, mostly an edge of absorption, by 0.7 eV on average, and was usually too wide."}, "notes": ["HSE06's band edges were sought on its k-mesh, at points where the ground state's bands lie at or near their edges, and where its own levels pointed to a narrower gap. So a place that symmetry doesn't fix is usually taken from those bands, and is only rough.", "Excitations within a partly filled d shell can absorb light far below this gap.", "Coordinates of k are in the reciprocal axes of the conventional cell.", "The remaining notes are on the crystal's structure and ground state.", "r²SCAN+U can choose the wrong magnetic order, or give one to a crystal that really has none."], "structure": {"cell": {"a": 7.323, "b": 7.949, "c": 9.504, "beta": 111.84}, "sites": [["Ag", "4e", 0.2007, 0.0282, 0.1847], ["Cr", "4e", 0.2402, 0.0057, 0.7506], ["P", "4e", 0.1749, 0.7067, 0.9533], ["P", "4e", 0.4233, 0.2468, 0.0443], ["O", "4e", 0.0348, 0.584, 0.8445], ["O", "4e", 0.1443, 0.6099, 0.3989], ["O", "4e", 0.1846, 0.6967, 0.1153], ["O", "4e", 0.307, 0.2076, 0.8791], ["O", "4e", 0.3124, 0.1325, 0.6044], ["O", "4e", 0.383, 0.6518, 0.9467], ["O", "4e", 0.4918, 0.0884, 0.1422]], "relaxed_in": "r²SCAN+U (U = 1 eV on Cr)", "starting_structure": "a guess, made by putting other elements into another crystal's structure, and relaxing or resizing it with learned potentials"}, "values": {"band_gap_eV": 4.71, "gap_type": "indirect", "valence_top_at": "zone-boundary point k = (0, 0.5, 0)", "conduction_bottom_at": "zone-boundary point k = (0.5, 0, 0)", "least_direct_gap_eV": 4.83, "least_direct_gap_at": "near k = (0.47, 0.12, −0.28)", "sizes_of_the_largest_moments_within_atomic_spheres_μB": {"Cr": 2.44}}, "ground_state": {"method": "r²SCAN+U", "program": "dft", "energy_above_hull_meV_per_atom": 0, "band_gap_eV": 3.15, "magnetic_order": "antiferromagnetic"}, "run_times": {"this_property": ["HSE06 single point with band energies (44 atoms, 12 k-points, bands at 9 k-points, spin-polarised): 1.8 min on 16 vCPUs (AMD EPYC)."]}}